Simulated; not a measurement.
{"formula": "Rb2MgZr2Te6", "space_group": "C2/m", "property": "electric field gradients and quadrupole couplings", "method": {"name": "r²SCAN+rVV10", "program": "dft", "known_error": "In our tests on 74 crystals, 83 quadrupole couplings of various elements lay typically 10% from the measured ones, and within 25% four times in five, though small ones can be far off."}, "notes": ["The gradients are for atoms at rest. Vzz is the tensor's principal value of largest size. A coupling is the size of eQVzz/h, for the isotope's tabulated quadrupole moment Q (Stone, IAEA, INDC(NDS)-0833, 2021). A site's number counts its element's sites in the structure's order.", "Spin–orbit coupling is left out, which can move the gradients at and beside Te. In our tests it moved some heavy elements' by next to nothing, and Bi's in Bi₂Se₃ by over half.", "The remaining notes are on the crystal's structure and ground state.", "Without spin–orbit coupling, a narrow gap in r²SCAN+rVV10 of a compound of Sb, Te, Hg or Tl can be too wide as well as too narrow.", "With spin–orbit coupling a gap in r²SCAN+rVV10 is usually too narrow, so it needn't be nearer the real one than the gap without."], "values": {"sites": {"Rb": {"Vzz_1e21_V_per_m2": -3.9, "asymmetry": 0.03, "isotope": "87Rb", "quadrupole_coupling_size_MHz": 12.6, "highest_NQR_line_MHz": 6.3}, "Mg": {"Vzz_1e21_V_per_m2": -0.33, "asymmetry": 0.26, "Vzz_axis": "at 51° to its shortest bond (to Te)", "isotope": "25Mg", "quadrupole_coupling_size_MHz": 1.58, "highest_NQR_line_MHz": 0.469}, "Zr": {"Vzz_1e21_V_per_m2": -1.8, "asymmetry": 0.17, "isotope": "91Zr", "quadrupole_coupling_size_MHz": 7.66, "highest_NQR_line_MHz": 2.29}, "Te1": {"Vzz_1e21_V_per_m2": -2.7, "asymmetry": 0.19}, "Te2": {"Vzz_1e21_V_per_m2": -3.18, "asymmetry": 0.33}}}, "structure": {"cell": {"a": 7.265, "b": 12.579, "c": 8.954, "beta": 105.5}, "sites": [["Rb", "4g", 0, 0.165, 0], ["Mg", "2c", 0, 0, 0.5], ["Zr", "4h", 0, 0.3325, 0.5], ["Te", "4i", 0.28, 0, 0.3064], ["Te", "8j", 0.2335, 0.1677, 0.6925]], "relaxed_in": "r²SCAN+rVV10", "starting_structure": "a calculated one from the Alexandria database"}, "ground_state": {"method": "r²SCAN+rVV10", "program": "dft", "energy_above_hull_meV_per_atom": 16, "magnetic_order": "none"}, "run_times": {"this_property": ["r²SCAN+rVV10 single point with electric field gradients (11 atoms, 100 k-points): 17 s on 16 vCPUs (Intel Xeon)."]}}